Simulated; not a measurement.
{"formula": "BaTiO3", "space_group": "C222_1", "property": "point defect", "of": {"defect": "interstitial H"}, "method": {"name": "r²SCAN supercell at one k-point, searched from several starting structures in PBEsol, corrected for its size, and set against HSE06's band edges", "program": "VASP 6.6.1, with our DFT code for the band edges and the permittivity, and pydefect 0.10.1 for the correction"}, "notes": ["Only its likeliest places were calculated, so a lower one may have been missed. Only the nearest neighbours are listed, so longer bonds may be left out. In such a compound of Ti, HSE06's gap may be too wide as well as too narrow, and the levels' depths err with it. The edges' error also passes into the formation energies of charged states, and of those with a shallow or localised carrier.", "The remaining notes are on the crystal's structure and ground state.", "The crystal lies 6 meV per atom above another structure of this formula, a measured one (COD 9016624) in space group R3m.", "A real form can lie above another if it is made at high pressure or temperature. DFT can also misrank two forms, as r²SCAN puts rutile above anatase, and hcp Co above bcc.", "The gap in r²SCAN is typically 20 to 30% too narrow, by our tests."], "caution": "Some of these results are doubtful; see the notes after them.", "structure": {"cell": {"a": 5.764, "b": 9.914, "c": 13.987}, "sites": [["Ba", "4b", 0, 0.0009, 0.25], ["Ba", "8c", 0.0146, 0.3343, 0.0966], ["Ti", "4a", 0.0271, 0, 0], ["Ti", "8c", 0.0237, 0.3314, 0.8461], ["O", "4b", 0, 0.5208, 0.25], ["O", "8c", 0.0004, 0.1644, 0.9196], ["O", "8c", 0.2244, 0.2557, 0.7532], ["O", "8c", 0.2473, 0.0822, 0.0806], ["O", "8c", 0.2489, 0.0844, 0.4191]], "relaxed_in": "r²SCAN", "starting_structure": "a calculated one from the Materials Project"}, "values": {"host_band_gap_eV": 3.6, "stable_charges": [1, 0], "further_charges_may_be_stable": true, "transition_levels": [{"charges": "+1/0", "above_valence_band_eV": 3.51, "below_conduction_band_eV": 0.09, "kind": "electron localised at the defect"}], "formation_energy_with_fermi_level_at_valence_band_top_eV": {"+1": -1.93, "0": 1.58}, "formation_energy_with_fermi_level_in_mid_gap_eV": -0.13, "growth_for_these_energies": {"favours_the_defect": "most", "chemical_potentials_from_elements_at_0_K_eV": {"H": -0.71}, "in_equilibrium_with": ["H₂ gas at 1000 K and 1 bar"]}, "unpaired_electrons": {"+1": 0, "0": 1}}, "ground_state": {"method": "r²SCAN", "program": "our DFT code", "energy_above_hull_meV_per_atom": 6, "magnetic_order": "none"}, "notes_on_the_results": {"notes": ["Charges from +1 to −1 were calculated, in a supercell of 90 atoms whose images lie 9.9 Å apart. There, at one mean-value k-point, away from Γ, VASP relaxed eleven defect structures with PBEsol, and then, with r²SCAN, the best at each charge that the defect held. A relaxation stops, often at its first step in the second functional, once it is predicted to gain under 4 meV more in the first or 8 meV in the second, and that gain is counted. One that runs out of steps may have up to 50 meV left. The size correction (after Kumagai and Oba) uses a static permittivity taken as 29 to over 200 by axis. In our DFT code's perturbation theory with r²SCAN a polar vibration is too near zero in frequency to fix the permittivity, and that vibration is taken as real and very soft.", "Aligned by the mean electrostatic potential, HSE06's valence-band top lies 0.72 eV below r²SCAN's, and its conduction-band bottom 0.42 eV above r²SCAN's, whose gap is 2.47 eV with the supercell's settings. Unless it is said below, a deep level stays put while those edges move, so its depth changes by that edge's shift.", "At the level (+1/0) the electron is localised on a pair of Ti that were 2.72 Å apart. Its energy is taken from the orbital that it fills, in the distorted cell with that orbital empty, since r²SCAN would spread it out, and moves with the conduction-band bottom from r²SCAN to HSE06. It isn't known whether the defect can turn negative, since no starting structure put a second electron into the first one's distortion.", "At a charge of +1, it has 1 O at 0.99 Å. At a charge of 0 the defect has the localised electron. It is shared by two Ti, which close from 2.72 to 2.58 Å and hold 32% and 30% of its orbital.", "These further numbers aren't settled. The distortion that traps the electron costs 0.67 eV, so that its light would peak at 2.85 eV.", "With the Fermi level at the valence-band top, the formation energy is 6.24 eV at a charge of −1. By these runs that charge is never stable, and in a larger cell the defect may not keep it.", "H₂ is taken as no richer than at 1000 K and 1 bar, and all else is at 0 K. Steam and hydrogen's other gaseous compounds are counted only as solids at 0 K, so in a crystal that hydrogen reduces easily the true formation energy is higher. With the Fermi level less than 1.93 eV above the valence-band top its energy is below zero, so it would form until it had pushed the Fermi level back."], "on_the_method": {"known_error": "This sort of defect wasn't checked systematically, but donors' levels deeper than 0.1 eV were 0.4 eV from measured ones on average, and anion vacancies' 0.6 eV; formation energies were 0.5 eV off for Schottky and Frenkel pairs, nearly all in halides, and a like calculation of neutral oxygen vacancies was 0.8 eV off."}}, "run_times": {"this_property": ["Our DFT code, r²SCAN single point (30 atoms, 24 k-points): 22 s on 4 vCPUs (AMD EPYC).", "Our DFT code, HSE06 single point (30 atoms, 32 k-points): 3.1 min on 16 vCPUs (AMD EPYC).", "Our DFT code, r²SCAN single point with band energies (30 atoms, 75 k-points, bands at 4 k-points): 14 s on 16 vCPUs (AMD EPYC).", "Our DFT code, r²SCAN DFPT Γ-point phonons, permittivity and Born charges with their ground state (30 atoms, 48 k-points, further k-points of its own for the field's response): 2.5 min on 16 vCPUs (AMD EPYC).", "Our DFT code, r²SCAN DFPT Γ-point phonons with their ground state (30 atoms, 192 k-points): 8.7 min on 16 vCPUs (AMD EPYC).", "pydefect, finite-size charge corrections, 17 runs: 2 to 5 s each on 4 vCPUs (Intel Xeon), summing to 53 s.", "Its runs, timed or not, include those on the perfect crystal, and any on an element, but not those behind its hull of competing phases."]}}